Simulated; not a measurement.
{"formula": "BaAuSF", "space_group": "Cmme", "property": "point defect", "of": {"defect": "F on S's site"}, "method": {"name": "HSE06 supercell at one k-point, with the atoms held where r²SCAN left them after a search in PBEsol, and corrected for its size", "program": "VASP 6.6.1, with our DFT code for the band gap and the permittivities, and pydefect 0.10.1 for the correction", "known_error": "This sort of defect wasn't checked systematically, but donors' levels deeper than 0.1 eV were 0.3 eV from measured ones on average, and anion vacancies' 0.5 eV; it binds localised holes less deeply than our study in r²SCAN, by up to 2 eV in the widest gaps."}, "notes": ["Charges from +1 to −3 were calculated, in a supercell of 48 atoms whose images lie 9.9 Å apart. There, at one mean-value k-point, away from Γ, VASP relaxed 18 defect structures with PBEsol, and then, with r²SCAN, the best at each charge that the defect held. A relaxation stops, often at its first step in the second functional, once it is predicted to gain under 4 meV more in the first or 8 meV in the second, and that gain is counted. One that runs out of steps may have up to 50 meV left. The size correction (after Kumagai and Oba) uses a static permittivity of 10.0 to 11.9 by axis.", "Only the nearest neighbours are listed, so longer bonds may be left out.", "The remaining notes are on the crystal's structure and ground state.", "In our tests on compounds of Rh, Ir, Pd, Pt or Au with oxygen or a halogen, the gap in r²SCAN was typically 30 to 50% narrower than HSE06's, which may itself be too wide.", "With spin–orbit coupling a gap in r²SCAN is usually too narrow, so it needn't be nearer the real one than the gap without."], "caution": "Some of these results are doubtful; see the notes after them.", "structure": {"cell": {"a": 6.247, "b": 6.217, "c": 9.185}, "sites": [["Ba", "4g", 0, 0.25, 0.3389], ["Au", "4e", 0.25, 0.25, 0], ["S", "4g", 0, 0.25, 0.8078], ["F", "4b", 0.25, 0, 0.5]], "relaxed_in": "r²SCAN", "starting_structure": "a guess, made by putting other elements into another crystal's structure, and relaxing or resizing it with learned potentials"}, "values": {"host_band_gap_eV": 2.36, "stable_charges": [1, -1, -3], "further_charges_may_be_stable": true, "transition_levels": [{"charges": "+1/-1", "above_valence_band_eV": 0.56, "below_conduction_band_eV": 1.8}, {"charges": "-1/-3", "above_valence_band_eV": 2.17, "below_conduction_band_eV": 0.19}]}, "ground_state": {"method": "r²SCAN", "program": "our DFT code", "energy_above_hull_meV_per_atom": 0, "magnetic_order": "none"}, "notes_on_the_results": {"notes": ["VASP then ran HSE06 on six of the defect's structures and on the perfect cell, with the atoms held. Those are the states that were stable in r²SCAN or might become so, and the hybrid hasn't tested any other charge. The valence-band top is the perfect cell's highest level, moved by r²SCAN's step from its k-point to the true top, and the gap of 2.4 eV is HSE06's by our DFT code. These values leave out spin–orbit coupling, which narrows the ground state's gap by 0.19 eV.", "As the Fermi level rises through the gap, the defect's charge goes from +1 to −1, then −3. (+1/−1) lies 0.56 eV above the valence-band top and 1.80 eV below the conduction-band bottom. It takes more than one electron at once, but there the charge 0 lies 0.04 eV higher, so near that a negative U isn't shown. (−1/−3) lies 2.17 eV above the valence-band top and 0.19 eV below the conduction-band bottom. It takes more than one electron at once (negative U), and there the charge −2 lies 0.23 eV higher.", "Counting from the valence-band top, the study from r²SCAN's energies, in the same gap, has (+1/0) at 0.37 eV; (0/−1) at 0.49 eV; (−1/−3) at 2.00 eV. That study's energy at a charge of 0 isn't plain r²SCAN's, whose self-interaction tends to spread a carrier. The trapped hole's energy is taken from its orbital, as calculated in the same structure without that carrier.", "At a charge of +1, it has 2 Au at 2.26 Å, where S had 2 Au at 2.36 Å. At a charge of −1, it has 4 F at 2.69 to 2.80 Å and 5 Ba at 2.77 to 3.09 Å, where S had 2 Au at 2.36 Å (of which 2 Au are now 3.52 to 3.57 Å away), and lies 1.5 Å off the site. At a charge of −3, it has 4 F at 2.65 to 2.73 Å, 5 Ba at 2.70 to 3.13 Å and 1 Au at 2.89 Å, where S had 2 Au at 2.36 Å (of which 1 Au is now 4.10 Å away), and lies 1.6 Å off the site, and 3 Au atoms have moved 1.3 to 1.7 Å towards the defect's site.", "With self-interaction taken out, the study in r²SCAN traps a hole 0.49 eV from the valence-band top, at a charge of 0. Methods can differ by half an eV or more on such a carrier, even on one structure.", "That near the conduction-band bottom, and at so high a charge, (−1/−3) may not lie in the gap at all, given the error of the correction for the cell's size."]}, "run_times": {"this_property": ["Our DFT code, HSE06 single point with band energies (8 atoms, 75 k-points, bands at 2 k-points): 29 s on 16 vCPUs (AMD EPYC).", "Our DFT code, r²SCAN single point with band energies (8 atoms, 128 k-points, bands at 4 k-points): 15 s on 4 vCPUs (Intel Xeon).", "Our DFT code, r²SCAN DFPT Γ-point phonons, permittivity and Born charges with their ground state (8 atoms, 72 k-points, further k-points of its own for the field's response): 55 s on 16 vCPUs (AMD EPYC).", "pydefect, finite-size charge corrections, 27 runs: 2 to 3 s each on 4 vCPUs, summing to 56 s.", "Its runs, timed or not, include those on the perfect crystal, and the semilocal search for the defect's structures."]}}